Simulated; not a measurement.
{"formula": "Li3RhH4", "space_group": "Cmcm", "property": "dielectric response", "method": {"name": "r²SCAN perturbation theory, at 0 K", "program": "dft"}, "notes": ["In our tests on crystals that have gaps under 1.5 eV and no Pb or Bi, the electronic permittivity was up to 40% off.", "The indices and the reflectance, at normal incidence, hold well below the gap and above the vibrations, and the polarisability is by Clausius and Mossotti's relation. A single permittivity is a mean over directions, and the single index and the reflectance follow from the mean electronic permittivity. The principal indices are listed lowest first, and the birefringence is their spread.", "Tensors have x along a and y in the plane of a and b, and a Born tensor is that of the atom at its site's listed position, with a row for each direction of the field. An element's sites are numbered in the structure's order.", "The listed frequencies are harmonic, at Γ and transverse, with each degenerate set given once. Stability away from Γ wasn't calculated."], "caution": "Some of these results are doubtful; see the notes after them.", "structure": {"cell": {"a": 3.743, "b": 8.901, "c": 8.793}, "sites": [["Li", "4c", 0, 0.0099, 0.25], ["Li", "8f", 0, 0.3373, 0.0699], ["Rh", "4c", 0, 0.7015, 0.25], ["H", "8f", 0, 0.1691, 0.6132], ["H", "8f", 0, 0.4362, 0.6232]], "relaxed_in": "r²SCAN", "starting_structure": "a calculated one from the Materials Project"}, "values": {"static_permittivity": 20.1, "electronic_permittivity": 13.6, "ionic_permittivity": 6.52, "refractive_index": 3.69, "principal_refractive_indices": [2.168, 2.191, 5.601], "birefringence": 3.432, "reflectance_below_the_gap": 0.329, "electronic_polarisability_Å3_per_formula_unit": 14.1, "static_permittivity_tensor": [[36.7, 0, 0], [0, 11.7, 0], [0, 0, 12.0]], "electronic_permittivity_tensor": [[31.4, 0, 0], [0, 4.7, 0], [0, 0, 4.8]], "born_charges_e": [{"site": "Li1", "mean": 0.99, "tensor": [[1.19, 0, 0], [0, 1.28, 0], [0, 0, 0.49]]}, {"site": "Li2", "mean": 1.04, "tensor": [[0.97, 0, 0], [0, 0.93, -0.03], [0, 0.07, 1.22]]}, {"site": "Rh", "mean": -1.07, "tensor": [[-1.02, 0, 0], [0, -0.98, 0], [0, 0, -1.22]]}, {"site": "H1", "mean": -0.46, "tensor": [[-0.49, 0, 0], [0, -0.44, -0.44], [0, -0.42, -0.46]]}, {"site": "H2", "mean": -0.53, "tensor": [[-0.56, 0, 0], [0, -0.64, 0.53], [0, 0.47, -0.39]]}], "infrared_active_frequencies_cm-1": [138, 205, 250, 270, 277, 350, 378, 408, 536, 549, 855, 916, 973, 994, 1565, 1611, 1886, 1900], "permittivity_that_each_adds": [0.94, 1.88, 0.26, 1.3, 1.07, 0.11, 0.08, 0.19, 0.17, 0.01, 0.0, 0.0, 0.0, 0.2, 0.18, 0.13, 0.0, 0.0], "other_optical_frequencies_cm-1": [74, 90, 135, 202, 230, 260, 288, 304, 313, 335, 336, 369, 398, 471, 473, 521, 566, 867, 921, 973, 981, 985, 1005, 1592, 1679, 1900, 1909], "highest_polar_longitudinal_frequency_cm-1": 1903}, "ground_state": {"method": "r²SCAN", "program": "dft", "energy_above_hull_meV_per_atom": 0, "magnetic_order": "none"}, "notes_on_the_results": {"notes": ["The k-mesh may be coarse for the vibrations. It wasn't refined further, since a small error in their forces would change the static permittivity by under 4%.", "The least direct gap is only 0.66 eV in r²SCAN, whose gaps are usually too narrow, so the electronic permittivity and the figures that grow with it may be too large. In our tests r²SCAN's ε∞ was 7% above measurement in GaAs, but 29% in Cu₂O, whose band edge has d states.", "Of the 6.52 that the ions add to the mean permittivity, 1.88 comes from the vibration at 205 cm⁻¹ (kinetic energy 87% Li and 13% Rh), 1.30 from that at 270 cm⁻¹ (75% Li, 14% Rh and 11% H) and 1.07 from that at 277 cm⁻¹ (84% Li). The lowest vibration that adds 0.1 or more is at 138 cm⁻¹ (95% Li), and adds 0.94. The polar vibrations' mean frequency, weighted by what each adds and taken over inverse squares, is 221 cm⁻¹.", "The lowest optical vibration's kinetic energy is 92% Rh, and the highest one's 100% H.", "The structure's symmetry forbids piezoelectricity.", "The remaining notes are on the crystal's structure and ground state.", "At its size, the gap in r²SCAN is typically 20 to 40% too narrow, by our tests, and can be under half the real one."], "on_the_method": {"known_error": "In our tests against measurements, in r²SCAN, electronic permittivities over 5, in transition metals' compounds, were typically 16% too high (12 crystals), and static ones from 20 to 40 were 16% off (20, mostly measured at room temperature)."}}, "run_times": {"this_property": ["r²SCAN DFPT Γ-point phonons, permittivity and Born charges with their ground state (16 atoms, 320 k-points, 1,280-point k-mesh for the density and further k-points of its own for the field's response): 1.9 min on 16 vCPUs (Intel Xeon)."]}}